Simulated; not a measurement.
{"formula": "Ti5ZnAl4", "space_group": "P4/mmm", "property": "relaxed structure and formation energy", "method": {"name": "r²SCAN", "program": "dft", "known_error": "On alloys and other crystals with few anions or none in our tests, it missed measured formation enthalpies by 0.05 eV per atom and volumes by 1.5% on average. Its competing phases and elements may have used any of our builds. Put on one zero, their energies agreed within 0.13 meV per atom in nine of ten, but about one magnetic run in fifty ended in another state."}, "notes": ["A learned potential took the relaxation's first steps, and DFT finished it. No distortion of lower symmetry was looked for, except any that an order of spins or orbitals brings, so the crystal may be unstable against one.", "The hull is built from a list of measured and predicted phases of these elements, in the same method. Most of those were relaxed by a learned potential and then loosely by DFT, which in a few left the potential's cell as it was.", "In our tests the cohesive energies of 22 transition metals missed by 0.4 eV per atom on average, and a compound carries its elements' errors in proportion.", "The states at the Fermi level are averaged over about 0.1 eV.", "A label such as Ti1 counts that element's sites, in the structure's order.", "The formation energy is relative to ω-Ti (lower in r²SCAN than its usual form), hcp Zn and fcc Al.", "Our list of phases has no other structure of this formula, so none was compared.", "A non-collinear magnetic order, of which none was calculated, may be lower.", "r²SCAN can give a metal moments that are too large, or that the real one lacks, and can choose the wrong order."], "caution": "Some of these results are doubtful; see the notes after them.", "structure": {"cell": {"a": 2.807, "c": 20.258}, "sites": [["Ti", "1a", 0, 0, 0], ["Ti", "2g", 0, 0, 0.201], ["Ti", "2g", 0, 0, 0.4034], ["Zn", "1d", 0.5, 0.5, 0.5], ["Al", "2h", 0.5, 0.5, 0.1006], ["Al", "2h", 0.5, 0.5, 0.3018]], "relaxed_in": "r²SCAN", "before_relaxation": {"source": "a calculated one from the Alexandria database", "space_group": "P4/mmm", "cell": {"a": 2.821, "c": 20.175}, "sites": [["Ti", "1a", 0, 0, 0], ["Ti", "2g", 0, 0, 0.2023], ["Ti", "2g", 0, 0, 0.4021], ["Zn", "1d", 0.5, 0.5, 0.5], ["Al", "2h", 0.5, 0.5, 0.1012], ["Al", "2h", 0.5, 0.5, 0.3031]]}}, "values": {"formation_energy_eV_per_atom": -0.41, "energy_above_hull_meV_per_atom": 0, "cohesive_energy_eV_per_atom": 4.34, "band_gap_eV": 0.0, "states_at_fermi_level_per_eV_per_atom": 0.61, "unenhanced_sommerfeld_coefficient_mJ_per_K2_per_mol_of_atoms": 1.45, "density_g_per_cm3": 4.29, "volume_Å3_per_atom": 15.96, "magnetic_order": "ferromagnetic", "kind_of_order_is_decided_in_this_method": false, "net_moment_μB_per_formula_unit": 1.97, "dimensions_of_bonding": 3, "is_polar": false, "nearest_neighbours_Å": {"Ti–Zn": 2.79, "Al–Al": 2.81, "Ti–Ti": 2.81}, "neighbours": {"Ti1": "4 Ti at 2.81 Å and 8 Al at 2.85 Å [cuboctahedron]", "Ti2": "4 Ti at 2.81 Å and 8 Al (4 at 2.84 and 4 at 2.85 Å) [cuboctahedron]", "Ti3": "4 Zn at 2.79 Å, 4 Ti at 2.81 Å and 4 Al at 2.86 Å [cuboctahedron]", "Zn": "8 Ti at 2.79 Å and 4 Zn at 2.81 Å [cuboctahedron]", "Al1": "4 Al at 2.81 Å and 8 Ti (4 at 2.84 and 4 at 2.85 Å) [cuboctahedron]", "Al2": "4 Al at 2.81 Å and 8 Ti (4 at 2.85 and 4 at 2.86 Å) [cuboctahedron]"}, "lowest_mixture_of_other_formulas": [{"formula": "Ti3ZnAl2", "space_group": "P4/mmm", "share_of_atoms": 0.6, "formation_energy_eV_per_atom": -0.388, "structure_is_from": "Alexandria"}, {"formula": "TiAl", "space_group": "P4/mmm", "share_of_atoms": 0.4, "formation_energy_eV_per_atom": -0.444, "structure_is_from": "the Materials Project"}], "energy_above_that_mixture_meV_per_atom": 0}, "notes_on_the_results": {"notes": ["The relaxed crystal is itself among the listed phases, one from Alexandria.", "The magnetic order is undecided, since the lowest states are too close to rank with confidence."]}, "run_times": {"relaxation_and_ground_state": ["The learned potential PET-MAD, first guess at the structure, which DFT may not use (10 atoms): 16 s on 4 vCPUs (AMD EPYC).", "r²SCAN single point, 10 runs: from 12 s (10 atoms, 196 k-points, light settings) to 52 s (20 atoms, 98 k-points, spin-polarised, light settings) on 4 vCPUs (AMD EPYC), summing to 4.4 min.", "r²SCAN single point, 13 runs (spin-polarised): from 11 s (20 atoms, 162 k-points, light settings) to 1.9 min (40 atoms, 256 k-points) on 16 vCPUs (AMD EPYC), summing to 5.8 min.", "r²SCAN relaxation, 3 runs (spin-polarised): from 15 s (10 atoms, 242 k-points, 5 steps) to 2.6 min (40 atoms, 256 k-points, 5 steps) on 16 vCPUs (AMD EPYC), summing to 4.0 min.", "r²SCAN single point with band energies (10 atoms, 1,024 k-points, bands at 155 k-points, spin-polarised): 18 s on 16 vCPUs (AMD EPYC).", "Together these used 3.0 vCPU-hours."]}}